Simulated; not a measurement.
{"formula": "C17H14O7", "space_group": "P-1", "property": "relaxed structure and formation energy", "method": {"name": "r²SCAN+rVV10", "program": "dft", "known_error": "On molecular and organic crystals with hydrogen in our tests, none with a Hubbard U, it put 14 formation energies 0.1 eV per atom below their measured enthalpies, and made volumes 5% too small, on average. Its competing phases and elements may have used any of our builds. Put on one zero, their energies agreed within 0.13 meV per atom in nine of ten, but about one magnetic run in fifty ended in another state."}, "notes": ["The hull is built from a list of measured and predicted phases of these elements, in the same method. Most of those were relaxed by a learned potential and then loosely by DFT, which in a few left the potential's cell as it was.", "The formation energy leaves out zero-point energy, which matters with so much hydrogen.", "The cohesive energy is relative to free atoms, and not to free molecules.", "An organic compound can lie far above the hull and still keep, since its bonds change only over high barriers.", "The groups are judged by their atoms' distances, and leave out bonds to metals.", "A label such as C1 counts that element's sites, in the structure's order.", "The formation energy is relative to graphite, H₂ molecules and O₂ molecules.", "Our list of phases has no other structure of this formula, so none was compared.", "In a crystal of molecules, the gap in r²SCAN+rVV10 was typically 35 to 45% narrower than by G₀W₀ in our tests."], "structure": {"cell": {"a": 6.554, "b": 8.432, "c": 13.538, "alpha": 101.32, "beta": 104.64, "gamma": 96.89}, "sites": [["C", "2i", 0.0103, 0.0301, 0.3182], ["C", "2i", 0.0165, 0.808, 0.6523], ["C", "2i", 0.0734, 0.262, 0.6912], ["C", "2i", 0.0737, 0.7159, 0.2468], ["C", "2i", 0.1044, 0.0988, 0.6558], ["C", "2i", 0.1229, 0.252, 0.0367], ["C", "2i", 0.1611, 0.7754, 0.594], ["C", "2i", 0.188, 0.848, 0.2272], ["C", "2i", 0.251, 0.0617, 0.5972], ["C", "2i", 0.2771, 0.9014, 0.5657], ["C", "2i", 0.3123, 0.3642, 0.3698], ["C", "2i", 0.3199, 0.1313, 0.9266], ["C", "2i", 0.3527, 0.8508, 0.173], ["C", "2i", 0.3814, 0.9879, 0.8809], ["C", "2i", 0.4216, 0.2836, 0.9218], ["C", "2i", 0.4174, 0.7081, 0.1278], ["C", "2i", 0.458, 0.0032, 0.1674], ["H", "2i", 0.0046, 0.2064, 0.0727], ["H", "2i", 0.0228, 0.4891, 0.244], ["H", "2i", 0.0601, 0.3368, 0.9901], ["H", "2i", 0.1314, 0.548, 0.6004], ["H", "2i", 0.2698, 0.3154, 0.0979], ["H", "2i", 0.3022, 0.8702, 0.8855], ["H", "2i", 0.3346, 0.4282, 0.451], ["H", "2i", 0.3429, 0.5896, 0.1323], ["H", "2i", 0.3206, 0.2868, 0.6041], ["H", "2i", 0.3779, 0.4467, 0.3284], ["H", "2i", 0.3873, 0.8719, 0.5201], ["H", "2i", 0.3892, 0.2567, 0.3671], ["H", "2i", 0.3723, 0.3957, 0.954], ["H", "2i", 0.4122, 0.1155, 0.2016], ["O", "2i", 0.0858, 0.3162, 0.3159], ["O", "2i", 0.0955, 0.5601, 0.2094], ["O", "2i", 0.1512, 0.0019, 0.2623], ["O", "2i", 0.1626, 0.1102, 0.9729], ["O", "2i", 0.1707, 0.3862, 0.6712], ["O", "2i", 0.1959, 0.622, 0.5646], ["O", "2i", 0.3658, 0.1845, 0.5735]], "relaxed_in": "r²SCAN+rVV10", "before_relaxation": {"source": "a measured one from the Crystallography Open Database", "space_group": "P-1", "cell": {"a": 6.579, "b": 8.441, "c": 13.893, "alpha": 101.92, "beta": 103.38, "gamma": 97.44}, "sites": [["C", "2i", 0.0116, 0.0324, 0.3202], ["C", "2i", 0.0152, 0.8069, 0.6512], ["C", "2i", 0.0689, 0.2575, 0.6886], ["C", "2i", 0.0785, 0.723, 0.2524], ["C", "2i", 0.1002, 0.0938, 0.655], ["C", "2i", 0.121, 0.2515, 0.0304], ["C", "2i", 0.1594, 0.7754, 0.5965], ["C", "2i", 0.1927, 0.8502, 0.2311], ["C", "2i", 0.247, 0.0565, 0.596], ["C", "2i", 0.274, 0.8973, 0.5672], ["C", "2i", 0.3109, 0.3691, 0.3696], ["C", "2i", 0.3201, 0.1314, 0.9227], ["C", "2i", 0.3559, 0.8545, 0.1774], ["C", "2i", 0.3837, 0.9889, 0.8786], ["C", "2i", 0.4199, 0.2785, 0.9144], ["C", "2i", 0.4214, 0.7128, 0.1345], ["C", "2i", 0.4597, 0.0042, 0.1684], ["H", "2i", 0.0108, 0.2084, 0.0579], ["H", "2i", 0.0349, 0.5042, 0.2423], ["H", "2i", 0.0712, 0.3279, 0.9921], ["H", "2i", 0.1223, 0.5491, 0.5985], ["H", "2i", 0.2438, 0.3072, 0.0852], ["H", "2i", 0.3005, 0.8842, 0.8822], ["H", "2i", 0.3239, 0.4192, 0.4399], ["H", "2i", 0.3414, 0.6129, 0.1386], ["H", "2i", 0.3549, 0.2429, 0.6072], ["H", "2i", 0.3652, 0.4502, 0.338], ["H", "2i", 0.3822, 0.8838, 0.5294], ["H", "2i", 0.3905, 0.2815, 0.3654], ["H", "2i", 0.3963, 0.37, 0.9332], ["H", "2i", 0.4271, 0.09, 0.2], ["O", "2i", 0.088, 0.318, 0.3176], ["O", "2i", 0.1036, 0.5662, 0.2152], ["O", "2i", 0.1557, 0.0065, 0.2652], ["O", "2i", 0.1628, 0.109, 0.9685], ["O", "2i", 0.1638, 0.3797, 0.6685], ["O", "2i", 0.195, 0.6218, 0.568], ["O", "2i", 0.3622, 0.1772, 0.5712]]}}, "values": {"formation_energy_eV_per_atom": -0.33, "energy_above_hull_meV_per_atom": 260, "cohesive_energy_eV_per_atom": 5.16, "band_gap_eV": 2.06, "gap_is_direct": false, "least_direct_gap_eV": 2.09, "density_g_per_cm3": 1.57, "volume_Å3_per_atom": 9.19, "magnetic_order": "none", "covalent_groups_of_non_metals_per_formula_unit": {"C17H14O7": 1}, "dimensions_of_bonding": 0, "is_polar": false, "nearest_neighbours_Å": {"H–O": 0.98, "C–H": 1.08, "C–O": 1.27, "C–C": 1.37}, "neighbours": {"C1, C2, C3, C4, C7, C8, C9 and C12": "1 O at 1.27 to 1.37 Å and 2 C at 1.37 to 1.45 Å", "C5 and C13": "3 C at 1.40 to 1.45 Å", "C6 and C11": "3 H at 1.09 Å and 1 O at 1.42 to 1.45 Å", "C10, C14, C15, C16 and C17": "1 H at 1.08 Å and 2 C at 1.37 to 1.41 Å (C–C–C 120 to 121°)", "H1, H3, H5, H6, H7, H8, H10, H11, H12, H13 and H14": "1 C at 1.08 to 1.09 Å", "H2 and H4": "1 O at 0.98 Å, facing 1 O at 1.82 to 1.93 Å (O–H···O 137 to 146°)", "H9": "1 O at 0.99 Å, facing 1 O at 1.69 Å (O–H···O 151°)", "O1, O3 and O4": "2 C at 1.35 to 1.45 Å (114 to 122° apart)", "O2, O6 and O7": "1 H at 0.98 to 0.99 Å and 1 C at 1.34 to 1.35 Å", "O5": "1 C at 1.27 Å"}, "lowest_mixture_of_other_formulas": [{"formula": "H2O", "space_group": "R-3", "share_of_atoms": 0.553, "formation_energy_eV_per_atom": -1.067, "structure_is_from": "the Materials Project"}, {"formula": "C", "share_of_atoms": 0.447}], "energy_above_that_mixture_meV_per_atom": 260}, "measured": ["The calculation began from the structure of COD 2000838 (Parmar et al., Acta Crystallographica C, 1992, doi:10.1107/S0108270191013823)."], "notes_on_the_results": {"notes": ["DFT reaches this structure both by itself and after a learned potential has taken the relaxation's first steps. No distortion of lower symmetry was looked for, except any that an order of spins or orbitals brings, so the crystal may be unstable against one.", "The strongest bonds, judged by their lengths, form separate C₁₇H₁₄O₇ groups, and the shortest contact between those is H–O at 1.82 Å. Between atoms other than H it is O–O at 2.69 Å.", "No moments survive from a start with parallel spins.", "The band gap is indirect, from Γ to the zone-boundary point k = (0, 0.5, −0.5). The least direct gap lies at Γ. Here k is in the reciprocal axes of the conventional cell."]}, "run_times": {"relaxation_and_ground_state": ["The learned potential PET-MAD, first guess at the structure, which DFT may not use (76 atoms): 54 s on 4 vCPUs (Intel Xeon).", "r²SCAN+rVV10 single point, 2 runs (76 atoms, spin-polarised): 21 s (16 k-points) and 24 s (18 k-points) on 16 vCPUs (AMD EPYC).", "r²SCAN+rVV10 relaxation, 4 runs (76 atoms): from 12 s (18 k-points, 2 steps) to 61 s (18 k-points, 15 steps) on 16 vCPUs, summing to 2.4 min.", "r²SCAN+rVV10 single point with band energies, 2 runs (76 atoms, 18 k-points): 18 s (bands at 29 k-points) and 45 s (bands at 89 k-points) on 16 vCPUs (AMD EPYC).", "Together these used 70 vCPU-minutes."]}}